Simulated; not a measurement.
{"formula": "ZnGa2SiAs4", "space_group": "I-42m", "property": "point defect", "of": {"defect": "Zn on Ga's site"}, "method": {"name": "HSE06 supercell at one k-point, with the atoms held where r²SCAN left them after a search in PBEsol, and corrected for its size", "program": "VASP 6.6.1, with our DFT code for the band gap and the permittivities, and pydefect 0.10.1 for the correction", "known_error": "This sort of defect wasn't checked systematically, but donors' levels deeper than 0.1 eV were 0.3 eV from measured ones on average, and anion vacancies' 0.5 eV."}, "notes": ["Charges from +1 to −1 were calculated, in a supercell of 48 atoms whose images lie 10.5 Å apart. There, at one mean-value k-point, away from Γ, VASP relaxed six defect structures with PBEsol, and then, with r²SCAN, the best at each charge that the defect held. A relaxation stops, often at its first step in the second functional, once it is predicted to gain under 4 meV more in the first or 8 meV in the second, and that gain is counted. One that runs out of steps may have up to 50 meV left. The size correction (after Kumagai and Oba) uses a static permittivity of 13.1.", "Only the nearest neighbours are listed, so longer bonds may be left out.", "A shallow level's depth isn't the hybrid's own, since the model takes its mass and permittivity from the study in r²SCAN.", "The remaining notes are on the crystal's structure and ground state.", "The gap in r²SCAN is typically 20 to 30% too narrow, by our tests."], "caution": "Some of these results are doubtful; see the notes after them.", "structure": {"cell": {"a": 5.637, "c": 11.126}, "sites": [["Zn", "2a", 0, 0, 0], ["Ga", "4d", 0, 0.5, 0.25], ["Si", "2b", 0, 0, 0.5], ["As", "8i", 0.2435, 0.2435, 0.3781]], "relaxed_in": "r²SCAN", "starting_structure": "a calculated one from the Alexandria database"}, "values": {"host_band_gap_eV": 1.68, "stable_charges": [0, -1], "transition_levels": [{"charges": "0/-1", "above_valence_band_eV": 0.02, "below_conduction_band_eV": 1.66, "kind": "shallow acceptor"}]}, "ground_state": {"method": "r²SCAN", "program": "our DFT code", "energy_above_hull_meV_per_atom": 1, "magnetic_order": "none"}, "notes_on_the_results": {"notes": ["VASP then ran HSE06 on two of the defect's structures and on the perfect cell, with the atoms held. Those are the states that were stable in r²SCAN or might become so, and the hybrid hasn't tested any other charge. The valence-band top is the perfect cell's highest level, moved by r²SCAN's step from its k-point to the true top, and the gap of 1.7 eV is HSE06's by our DFT code.", "As the Fermi level rises through the gap, the defect's charge goes from 0 to −1. (0/−1) is shallow: no deeper state of its hole was found, and a hydrogen-like model with a calculated band mass of 0.29 free-electron masses binds it by roughly 0.023 eV. No positive state was found to be stable in the gap.", "Counting from the valence-band top, the study from r²SCAN's energies, in the same gap, has (0/−1) shallow, about 0.023 eV from the valence-band top by a hydrogen-like model.", "At a charge of −1, it has 4 As at 2.42 Å, where Ga had 4 As at 2.45 Å.", "In HSE06 some of the charge is in a band at a charge of 0, so that state is left out.", "These further numbers aren't settled. A state at a charge of 0 isn't counted, since some of the charge is in a band. If it is counted, then by HSE06's own states, at 0 and −1, (0/−1) lies 0.14 eV above the valence-band top. The energy of so spread a hole depends on the cell. At its one k-point, the perfect crystal's highest filled level lies 0.23 eV below the valence-band top, and the hole gains up to 0.12 eV by exchange with itself."]}, "run_times": {"this_property": ["Our DFT code, r²SCAN single point (8 atoms, 75 k-points): 11 s on 4 vCPUs (AMD EPYC).", "Our DFT code, HSE06 single point with band energies (8 atoms, 5×5×5 k-mesh, bands at 3 k-points): 82 s on 16 vCPUs (AMD EPYC).", "Our DFT code, r²SCAN single point with band energies (8 atoms, 5×5×5 k-mesh, bands at 4 k-points): 11 s on 4 vCPUs (AMD EPYC).", "Our DFT code, r²SCAN DFPT Γ-point phonons, permittivity and Born charges with their ground state (8 atoms, 147 k-points, 8×8×8 k-mesh for the density and further k-points of its own for the field's response): 42 s on 16 vCPUs (AMD EPYC).", "pydefect, finite-size charge corrections, 6 runs: 2 to 5 s each on 4 vCPUs, summing to 18 s.", "Its runs, timed or not, include those on the perfect crystal, and the semilocal search for the defect's structures."]}}